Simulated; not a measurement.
{"subject": "Segregation of Si to the coincidence interface of Ir(111) with β-Si3N4(0001)", "series": ["Guests at the coincidence interface of Ir(111) with β-Si3N4(0001), in which the guest changes", "Si at the interfaces of Ir (fcc), in which the other material or the faces that meet changes"], "method": "Plane-wave PAW r²SCAN, at a cutoff of 570 eV, with no spin–orbit coupling, zero-point energy or entropy. The periodic cell has 293 sites and one guest for every 1.60 nm² of the interface, 13.6 Å from its images. Its size is fixed, and its second interface, whose atoms are held, is 10.9 Å away across the Ir. The learned potential PET-MAD proposed forms at the interface from 148 starts, and from more in a second search. r²SCAN relaxed 9 of those forms, mostly the likeliest to be lowest. The perfect crystal, in a cell of 108 sites, was searched likewise. The starts had the guest both on sites and in holes, and an atom that it replaces goes to the perfect crystal. A guest beside a vacancy wasn't tried, and a large one may lie lower there. Nor was it tried on the sites of the Si3N4 or inside that, where it may lie lower. Relaxations ran to 0.015 eV/Å, looser than the program's default, on 2 k-points with a Gaussian smearing of 0.25 eV. Each energy is a single point on 16 k-points, at a smearing of 0.15 eV, with a search for lower electronic states, extrapolated to no smearing. In those the program solves a few k-points and interpolates to the rest, which isn't its default, and the search's trials take a coarser mesh. The other cells' meshes are about as dense. The other methods are such single points on r²SCAN's lowest structures, scaled to their own volume of Ir: PBEsol (480 eV, lengths × 0.9959) and RPBE (480 eV, lengths × 1.011). Neighbours are an element's atoms up to 1.25 times as far as its nearest. A segregation energy is a form's energy less that of the guest's lowest form in the perfect crystal, so a negative one means that the interface binds it. Whether the guest would dissolve or precipitate isn't tested.", "known_errors": "In our tests on 6 cases at interfaces, twice the area moved the lowest segregation energy by 0.04 eV on average (8% of the mean size, and at most 0.11 eV), and the change in the work of separation by 0.07 eV on average (8% of the mean size, and at most 0.18 eV). Harder searches on other potentials found a form over 0.05 eV lower, in the bulk or at the interface, in none of 20 random cases, and on the faces in 4 of 20. None of those tests had a compound wire or SiO2. ", "lab_check": "Too few measurements could be compared to pass or fail our segregation energies at interfaces. Against the only one, a loosely measured enthalpy at Al's interface with Al₂O₃, r²SCAN bound the guest too weakly, by 57% of the measured size.", "clean_interface": {"method": "r²SCAN", "surface_cells_of_wire_and_partner": [25, 3], "angle_between_their_shortest_lattice_vectors_deg": 30.0, "wire_strain_percent": 0, "partner_principal_strains_percent": [3.2, 3.2], "wire_thickness_A": 10.9, "partner_thickness_A": 12.0, "wire_atoms_in_a_full_layer": 25, "wire_atoms_added_at_the_interface": 0, "wires_outer_layers": [{"atoms": 25, "spacing_from_the_partners_first_layer_A": 2.03}], "pairs_across_the_interface": {"Ir-N": {"shortest_A": 2.04, "within_2.54_A": {"pairs_per_nm2": 9.4, "mean_A": 2.15}}, "Ir-Si": {"shortest_A": 2.26, "within_3.02_A": {"pairs_per_nm2": 13.7, "mean_A": 2.55}}}, "work_of_separation_J_m2": 2.36, "work_of_parting_one_layer_within_the_wire_J_m2": 4.24, "found_by": "learned potentials' searches over translations and the number of the wire's atoms, with the lowest forms relaxed in r²SCAN. The orientation and termination were chosen, and the interface was kept sharp."}, "in_the_perfect_crystal": [{"form": "in place of Ir", "r²SCAN": {"site_without_the_guest": {"neighbours": "12 Ir at a mean 2.72 Å", "Voronoi_volume_A3": 14.2}, "guest_to_neighbours_A": {"Ir": [2.7, 2.7, 2.7, 2.7, 2.7, 2.7, 2.7, 2.7, 2.7, 2.7, 2.7, 2.7]}, "guest_Voronoi_volume_A3": 13.9, "largest_move_of_the_host_A": 0.02, "guest_Bader_charge_e": 1.0}}], "at_the_interface": [{"form": "in place of Ir, 1.1 Å from the plane", "such_places_per_nm2": 0.62, "r²SCAN": {"site_without_the_guest": {"neighbours": "1 N at a mean 2.25 Å, 2 Si at a mean 2.62 Å and 9 Ir at a mean 2.73 Å", "Voronoi_volume_A3": 13.7}, "guest_off_that_site_A": 0.39, "guest_to_neighbours_A": {"N": [1.84], "Ir": [2.5, 2.5, 2.54, 2.55, 2.6, 2.61, 2.74, 2.86, 3.1]}, "guest_Voronoi_volume_A3": 12.2, "largest_move_of_the_host_A": 1.08, "guest_Bader_charge_e": 1.67}}, {"form": "in place of Ir, 0.9 Å from the plane", "such_places_per_nm2": 0.62, "r²SCAN": {"site_without_the_guest": {"neighbours": "1 N at a mean 2.13 Å and 9 Ir at a mean 2.76 Å", "Voronoi_volume_A3": 15.1}, "guest_off_that_site_A": 0.51, "guest_to_neighbours_A": {"N": [1.76]}, "guest_Voronoi_volume_A3": 14.8, "largest_move_of_the_host_A": 0.48, "guest_Bader_charge_e": 1.66, "segregation_energy_eV": -1.14}}, {"form": "in place of Ir, 1.1 Å from the plane", "such_places_per_nm2": 0.62, "r²SCAN": {"site_without_the_guest": {"neighbours": "9 Ir at a mean 2.69 Å, 4 N at a mean 3.37 Å and 5 Si at a mean 3.89 Å", "Voronoi_volume_A3": 16.2}, "guest_to_neighbours_A": {"Ir": [2.41, 2.43, 2.49, 2.51, 2.58, 2.69, 2.76, 2.87, 2.93], "N": [3.3, 3.45, 3.57, 3.66]}, "guest_Voronoi_volume_A3": 15.4, "largest_move_of_the_host_A": 0.22, "guest_Bader_charge_e": 1.24, "segregation_energy_eV": -1.13}}, {"form": "in place of Ir, 0.9 Å from the plane", "such_places_per_nm2": 0.62, "r²SCAN": {"site_without_the_guest": {"neighbours": "1 N at a mean 2.08 Å, 9 Ir at a mean 2.73 Å and 1 Si at a mean 2.73 Å", "Voronoi_volume_A3": 14.0}, "guest_off_that_site_A": 0.4, "guest_to_neighbours_A": {"N": [1.75], "Ir": [2.37, 2.6, 2.63, 2.76, 2.84, 2.95]}, "guest_Voronoi_volume_A3": 13.7, "largest_move_of_the_host_A": 0.25, "guest_Bader_charge_e": 1.75, "segregation_energy_eV": -1.11}}, {"form": "in place of Ir, 1.1 Å from the plane", "such_places_per_nm2": 0.62, "r²SCAN": {"site_without_the_guest": {"neighbours": "9 Ir at a mean 2.69 Å and 4 N at a mean 3.49 Å", "Voronoi_volume_A3": 16.5}, "guest_to_neighbours_A": {"Ir": [2.46, 2.48, 2.48, 2.56, 2.58, 2.68, 2.68, 2.87, 3.01], "N": [3.27, 3.64, 3.67, 3.82]}, "guest_Voronoi_volume_A3": 15.9, "largest_move_of_the_host_A": 0.21, "guest_Bader_charge_e": 1.08, "segregation_energy_eV": -1.06}}, {"form": "in place of Ir, 1.1 Å from the plane (the roomiest site)", "such_places_per_nm2": 0.62, "r²SCAN": {"site_without_the_guest": {"neighbours": "9 Ir at a mean 2.67 Å, 3 N at a mean 3.32 Å and 2 Si at a mean 3.48 Å", "Voronoi_volume_A3": 16.7}, "guest_to_neighbours_A": {"Ir": [2.49, 2.51, 2.55, 2.57, 2.58, 2.6, 2.72, 2.83, 2.84], "N": [3.27, 3.45, 3.58]}, "guest_Voronoi_volume_A3": 16.1, "largest_move_of_the_host_A": 0.18, "guest_Bader_charge_e": 1.02, "segregation_energy_eV": -1.04}}, {"form": "in place of Ir, 1.3 Å from the plane (the tightest site)", "such_places_per_nm2": 0.62, "r²SCAN": {"site_without_the_guest": {"neighbours": "1 Si at a mean 2.26 Å, 9 Ir at a mean 2.67 Å and 2 N at a mean 2.92 Å", "Voronoi_volume_A3": 13.4}, "guest_off_that_site_A": 0.31, "guest_to_neighbours_A": {"Ir": [2.39, 2.4, 2.42, 2.45, 2.45, 2.48, 2.79, 2.84], "Si": [2.55], "N": [2.92, 2.94]}, "guest_Voronoi_volume_A3": 12.5, "largest_move_of_the_host_A": 0.58, "guest_Bader_charge_e": 1.49, "segregation_energy_eV": -0.55}}], "cohesion": {"method": "The cell is parted between its two materials by 13 Å of vacuum, with a dipole correction, and relaxed. The change in the work of separation is the guest's energy on the faces less that in its lowest form at the interface (Rice and Wang's measure), so a positive one strengthens it and a negative one embrittles it. This is ideal brittle parting, with no plasticity, and it matters only as far as the guest gathers there. r²SCAN relaxed 5 of the potential's forms on the faces. The two materials stay joined at the cell's second interface.", "lab_check": "This sort missed its lab check, of the sign of a guest's effect on adhesion. With the guest in the lowest form that counted on either face, r²SCAN (in some cases r²SCAN+rVV10) had the right sign in 12 of 13 cases where it lowers a measured adhesion, and in 6 of 11 where it raises one (3 of 11 before we found values on oxides' faces unsound, and stopped counting them). With the guest kept on the wire's face those were 9 of 13 and 9 of 11. Most of the measurements are loose, and a bare face can be far more reactive than a real one.", "doubts": ["Some of these results are doubtful; see the notes after them."], "with_the_guest_on_the_face_of_the_wire": {"form": "added, 1.7 Å beyond the outermost plane of the face of Ir", "r²SCAN": {"guest_to_neighbours_A": {"Ir": [2.34, 2.34, 2.35]}, "largest_move_of_the_host_A": 0.12, "guest_Bader_charge_e": 1.13, "change_in_work_function_eV": -0.12, "segregation_energy_eV": -0.89}, "on_another_form": "In PBEsol the change is that of another of r²SCAN's forms there, which lies lower in that method."}, "with_the_guest_on_the_face_of_the_other_material": {"form": "added, in the outermost plane of the face of Si3N4", "r²SCAN": {"guest_to_neighbours_A": {"N": [1.73, 1.77, 2.14], "Si": [2.29, 2.54]}, "largest_move_of_the_host_A": 1.36, "guest_Bader_charge_e": 1.71, "change_in_work_function_eV": 0.03, "segregation_energy_eV": 0.32}, "change_in_work_of_separation_eV_per_guest": {"r²SCAN": 1.7, "PBEsol": 1.54, "RPBE": 1.52}}, "notes_on_the_results": {"doubts": ["So its faces are metastable, and the value of a guest that disturbs them is unsure by up to about 0.8 eV.", "The bare Si3N4 is rough and soft. "]}}, "structure": {"about": "The lowest form at the interface, relaxed in r²SCAN, in Å, from the guest outwards. The interface is normal to z.", "cell": [[13.593, 0.0, 0.0], [-6.797, 11.772, 0.0], [-0.662, -0.207, 22.904]], "atoms": "Si 0.00 0.00 0.00; N 0.51 -0.72 1.62; Ir 1.45 2.03 0.15; Ir -1.28 0.59 -2.07; Ir -2.53 -0.15 0.23; Ir -1.29 2.20 0.06; Ir 1.46 0.58 -2.07; Ir 1.40 -2.19 0.18; Si 1.55 0.71 2.11; Ir 0.05 -1.76 -2.10; Si -1.08 -1.42 2.11; Ir -1.31 -2.54 0.06; N -2.02 0.01 2.25; Ir 3.09 -0.18 0.21; Ir 0.08 2.96 -2.09; Ir -2.66 -1.74 -2.04; N 3.13 0.09 2.28; Ir 2.84 -1.73 -2.01; N 1.03 1.41 3.61; Si -2.22 1.07 3.56; Ir 0.11 4.36 0.22; Ir -3.93 2.07 0.16; N -1.38 -2.31 3.58; Ir -2.64 2.97 -2.08; Ir 0.10 1.37 -4.28; Ir -4.00 0.57 -2.00; Ir -1.29 -0.97 -4.27; Si 2.23 -3.48 1.96; Ir 2.81 2.94 -2.08; Ir 1.45 -0.98 -4.24; N -1.48 2.69 3.51; Si 0.23 2.96 3.62; Ir -3.96 -2.52 0.25; Ir 4.20 0.62 -2.06; Ir 1.46 -4.05 -2.01; Ir 4.22 2.19 0.15; Ir -1.26 -4.14 -2.04; Ir 0.12 -4.78 0.27; N 0.57 4.19 2.39; N 0.75 -4.29 2.19; Ir 4.21 -2.58 0.19; N 0.87 -1.22 4.84; Ir -2.65 1.38 -4.27; Si 1.57 0.43 4.98; Si -0.90 -1.40 4.99; Ir -2.77 4.47 0.30; N -1.67 0.22 5.01; Ir 2.82 4.50 0.12; Ir 2.83 1.37 -4.28; N 2.97 -2.92 3.44; Ir -5.42 -0.24 0.22; Ir 0.09 -3.33 -4.28; N -3.46 -3.68 2.09; Si -4.86 1.36 2.24; Ir -2.68 -4.84 0.26; Si 4.28 0.18 3.53; N -3.92 1.40 3.70; Ir 5.60 -0.18 0.08; Si -2.45 -3.69 3.53; Ir 2.83 -4.90 0.13; Ir -1.30 5.30 -1.91; Ir -1.27 3.75 -4.30; Ir 1.43 5.27 -2.07; Ir 1.44 3.71 -4.29; Si 1.90 -2.71 4.89; Ir -4.00 -0.98 -4.25; Si 2.09 5.10 2.22; N -3.54 4.20 2.27; Ir -5.36 -1.79 -1.93; N 3.32 0.21 5.01; Ir -2.62 -3.33 -4.28; Si -2.53 4.12 3.62; Ir 4.17 -0.97 -4.27; Ir 2.81 -3.32 -4.26; Ir -4.00 -4.12 -2.03; N -5.70 -0.12 2.25; Si -0.46 5.69 2.26; Ir 5.54 -1.76 -2.08; Si 0.25 -5.04 3.61; Ir 4.16 -4.11 -2.08; N 0.80 3.78 5.07; N -1.49 -5.14 3.58; Ir -5.32 2.97 -2.10; Si 4.75 -2.81 3.41; Ir 0.15 -0.22 -6.51; N 5.41 -1.18 3.45; N 5.34 -3.33 1.73; N 0.83 -4.13 5.00; N 5.27 1.65 3.62; N 1.07 1.28 6.44; N -1.45 5.53 3.66; Si -2.16 1.09 6.45; Ir -1.28 2.15 -6.44; Ir -3.97 3.73 -4.30; N 2.94 5.09 3.69; Ir -3.98 5.30 -2.11; N -1.43 -2.25 6.43; Ir -2.64 -0.20 -6.46; Ir -5.35 1.36 -4.28; Ir -6.62 2.24 0.16; Ir -6.67 0.61 -2.04; Ir 1.44 2.15 -6.51; N -6.09 2.65 2.25; Ir 4.18 3.75 -4.27; Ir 2.79 -0.23 -6.51; N -3.46 -3.67 4.99; Ir -1.24 -2.57 -6.51; Si 0.32 2.90 6.49; Ir 1.47 -2.51 -6.50; Ir -5.39 4.65 0.00; Ir 5.55 1.40 -4.25; Si -5.26 4.30 2.25; N -1.44 2.72 6.47; Si -4.94 1.28 5.08; Ir 1.47 -5.67 -4.26; Ir -1.28 -5.70 -4.30; Ir 6.86 -2.62 0.41; Ir 5.43 -4.97 0.42; N -3.50 4.17 5.08; N 2.88 -2.69 6.36; Si 1.88 5.18 5.08; N -3.93 1.26 6.51; Ir 5.53 -3.32 -4.28; Si 4.31 0.22 6.45; N -5.95 -0.17 5.02; Si -2.47 -3.69 6.45; Ir -3.98 2.16 -6.46; Ir 0.06 4.52 -6.47; N 0.83 -1.21 7.83; Ir -3.96 -2.54 -6.46; Ir 4.19 2.17 -6.46; Si 1.55 0.42 7.88; N 5.20 -3.68 4.92; Si -0.94 -1.39 7.87; N -1.68 0.23 7.89; Si 7.19 -1.00 3.53; Ir 0.12 -4.92 -6.43; Si -2.48 4.17 6.48; Ir 4.19 -2.52 -6.51; Si 0.33 -4.95 6.46; Ir 6.91 -0.99 -4.26; Ir 4.20 -5.68 -4.26; Ir 6.86 -4.12 -2.05; N -6.00 2.69 5.06; Ir 2.82 4.49 -6.47; N -1.44 -5.13 6.47; Si 4.65 -2.83 6.38; Ir -2.64 4.51 -6.62; N 5.36 -1.21 6.42; Si 1.88 -2.64 7.83; Ir -5.33 -0.17 -6.61; Si -5.27 4.31 5.09; Ir 5.55 -0.17 -6.43; Ir -2.60 -4.94 -6.49; N 3.32 0.24 7.88; N 5.34 1.67 6.50; N -5.80 5.15 3.67; Si -7.90 2.54 2.20; Ir 2.83 -4.90 -6.47; Ir -1.23 0.54 -8.56; N -1.46 5.63 6.48; Ir -6.70 3.75 -4.27; N 2.87 5.19 6.51; N 0.84 3.76 7.93; Ir -8.05 2.98 -2.03; Ir -6.76 5.35 -2.05; N 0.84 -4.09 7.88; Ir 1.47 0.60 -8.82; Ir 0.09 -1.77 -8.82; N 7.88 -2.63 3.62; Ir -0.01 2.96 -8.67; Ir -2.61 -1.82 -8.67; Si 8.36 -3.46 2.18; Ir -8.09 4.63 0.26; N -3.48 -3.66 7.89; Si 5.87 -5.31 5.03; Si -4.93 1.28 7.94; Ir 2.84 -1.78 -8.82; N 1.05 1.29 9.32; Ir -5.33 4.52 -6.46; Ir 4.14 0.59 -8.58; Ir -6.69 2.17 -6.45; Ir 8.16 -4.98 0.07; N -8.30 4.20 2.27; Ir 2.78 2.96 -8.67; Si -7.76 2.52 5.05; N -3.48 4.18 7.92; Ir 1.50 -4.08 -8.58; Si -2.18 1.11 9.32; Ir -3.88 0.59 -8.81; Si 7.13 -1.03 6.45; N 7.89 -5.16 2.22; Si 1.87 5.22 7.95; N -1.45 -2.24 9.32; Ir -1.22 -4.24 -8.68; Ir -2.75 3.00 -8.89; Ir 6.92 -2.51 -6.48; Si 0.34 2.91 9.37; Ir 5.52 -4.89 -6.48; Ir 8.26 -3.33 -4.23; Ir 6.88 -5.68 -4.24; N -1.44 2.74 9.39; N -5.96 -0.17 7.89; N 2.86 -2.65 9.29; N 5.12 -3.69 7.86; N -5.75 5.20 6.51; Ir 1.45 5.31 -8.60; N -3.95 1.28 9.38; Si 4.32 0.24 9.32; N -5.98 2.72 7.97; Ir -1.22 5.41 -8.73; Si -2.50 -3.66 9.35; Ir -3.98 -4.16 -8.60; Ir -5.24 -1.85 -8.73; Si 8.37 -3.51 5.04; Si -5.25 4.34 7.95; N 7.64 -5.14 5.00; Ir 4.22 -4.09 -8.69; Ir 5.64 -1.68 -8.69; N 7.87 -2.65 6.47; Si -2.49 4.17 9.35; Ir -5.32 2.93 -8.62; Si 0.32 -4.94 9.32; N -8.45 4.14 5.07; Si 4.62 -2.83 9.31; N -1.46 -5.12 9.38; N 0.82 -1.20 10.71; N -1.68 0.21 10.71; Si -8.91 5.02 3.63; N 5.35 -1.20 9.36; Si 1.54 0.38 10.74; Si -0.91 -1.35 10.74; Si -1.44 1.22 -10.72; N 5.34 1.69 9.38; N -0.66 -1.99 -10.75; N 1.68 1.37 -10.75; Ir -9.40 5.33 -2.00; N -1.45 5.60 9.36; Ir -6.56 0.67 -8.87; Ir -4.02 5.37 -8.80; N 2.86 5.23 9.38; N -0.61 2.83 -10.78; Si 5.85 -5.31 7.92; Si 1.82 -2.61 10.73; Si 1.19 3.01 -10.71; N 3.28 0.26 10.71; N -3.19 1.52 -10.66; Ir -8.03 4.50 -6.60; Si -1.85 -3.23 -10.72; Si -7.74 2.53 7.94; Si -6.47 -1.01 9.33; N 0.93 3.76 10.81; N 0.85 -4.05 10.71; N 3.42 -2.36 -10.76; Ir 8.25 -4.90 -6.43; Si -1.82 4.19 -10.78; Si 1.02 -4.62 -10.73; Si 4.85 0.45 -10.73; N -0.79 -4.70 -10.78; Ir 6.94 -4.12 -8.61; N -3.54 -3.56 10.79; Ir 9.61 -5.70 -4.24; Si -4.94 1.33 10.85; Si 8.34 -3.50 7.93; N -3.55 4.09 10.75; N 7.62 -5.12 7.94; Si -8.96 5.02 6.49; N -5.74 5.21 9.38; N -0.88 5.60 -10.80; Si 5.10 -2.72 -10.75; Si 1.91 5.25 10.88; Ir -6.67 5.14 -8.87; Ir -8.08 2.85 -8.79; N 5.83 -1.07 -10.79; N -6.03 -0.05 10.74; N -8.48 4.15 7.92; N 5.97 1.81 -10.66; Si -5.99 -0.71 -10.78; N 5.05 -3.76 10.76; N 7.83 -2.63 9.36; N 3.75 5.46 -10.78; N -5.99 2.73 10.96; Si -5.29 4.34 10.86; N -5.16 5.50 -10.66; Si 5.84 -5.36 10.86; Si -7.73 2.53 10.85; N 8.35 -2.24 -10.80; Si -8.97 5.03 9.35; Ir -9.52 5.26 -8.73; Si 8.28 -3.45 10.87; N -8.38 4.17 10.76; N 7.61 -5.11 10.94; Si -8.15 5.35 -10.77"}, "run_times": ["relaxations with the learned potential PET-MAD, which propose the guest's sites, 3 runs (108 to 293 atoms): 82 to 1,482 s each on 16 vCPUs (AMD EPYC).", "r²SCAN relaxation, 3 runs (108 to 109 atoms): 135 to 158 s each on 8 vCPUs (AMD EPYC).", "r²SCAN single point, with a search for lower electronic states, in the DFT code, 2 runs (108 atoms): 302 s each on 16 vCPUs (AMD EPYC).", "PBEsol stresses of the perfect crystal, for its lattice, in the DFT code (1 atoms): 5 s on 16 vCPUs (AMD EPYC).", "PBEsol single point, with a search for lower electronic states, in the DFT code, 4 runs (108 to 293 atoms): 21 to 77 s each on one H200.", "RPBE stresses of the perfect crystal, for its lattice, in the DFT code (1 atoms): 5 s on 16 vCPUs (AMD EPYC).", "RPBE single point, with a search for lower electronic states, in the DFT code, 4 runs (108 to 293 atoms): 22 to 73 s each on one H200.", "r²SCAN relaxation, 3 runs (293 atoms): 17 to 26 s each on one H200.", "r²SCAN relaxation, 10 runs (293 to 294 atoms): 323 to 758 s each on 16 vCPUs (AMD EPYC, Intel Xeon).", "r²SCAN single point, with a search for lower electronic states, in the DFT code, 2 runs (293 atoms): 103 to 166 s each on one H200.", "r²SCAN relaxation, 7 runs (293 to 294 atoms): 17 to 49 s each on one H100.", "r²SCAN single point, with a search for lower electronic states, in the DFT code, 4 runs (293 to 294 atoms): 105 to 214 s each on one H100.", "r²SCAN single point, with a search for lower electronic states, in the DFT code, 6 runs (293 atoms): 1,686 to 5,479 s each on 32 vCPUs (AMD EPYC, AMD EPYC 9755, Intel Xeon).", "PBEsol single point, with a search for lower electronic states, in the DFT code, 4 runs (293 to 294 atoms): 52 to 84 s each on one H100.", "RPBE single point, with a search for lower electronic states, in the DFT code, 4 runs (293 to 294 atoms): 46 to 75 s each on one H100.", "r²SCAN relaxation, 2 runs (294 atoms): 438 to 640 s each on 32 vCPUs (Intel Xeon)."]}